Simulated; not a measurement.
{"formula": "La2MgN2Cl2", "space_group": "I4/mmm", "property": "effective masses", "method": {"name": "r²SCAN without spin–orbit coupling or phonons, as the bare bands' conductivity masses, averaged over each edge's carriers at 300 K", "program": "The DFT code and BoltzTraP2 26.3.1", "known_error": "In our tests against HSE06 with spin–orbit coupling, r²SCAN's mean masses were 8% off for the electrons of 12 semiconductors and 13% off for the holes of nine, which were mostly too light."}, "notes": ["A carrier's mass is the harmonic mean over directions.", "The distance to the next band is the least at one k-point, among the states within 0.1 eV of the edge.", "Values are capped at 50 mₑ. A heavier mass is only rough, and the interpolation's noise can make it far too light.", "Coordinates of k are in the reciprocal axes of the conventional cell."], "values": {"electron_mass_mₑ": 0.71, "electron_masses_by_direction_mₑ": {"in the ab plane": 2.2, "along c": 0.3}, "electron_density_of_states_mass_mₑ": 1.1, "effective_density_of_conduction_states_at_300_K_per_cm3": 2.9e+19, "conduction_bottom_at": "zone-boundary point k = (0, 0, 1)", "distance_to_the_next_conduction_band_eV": 0.22, "hole_mass_mₑ": 1.0, "hole_masses_by_direction_mₑ": {"in the ab plane": 0.67, "along c": "over 50"}, "hole_density_of_states_mass_mₑ": 2.4, "effective_density_of_valence_states_at_300_K_per_cm3": 9.2e+19, "valence_top_at": "zone-boundary point k = (0.5, 0.5, 0.5)", "distance_to_the_next_valence_band_eV": 0.95}, "structure": {"cell": {"a": 4.152, "c": 15.153}, "sites": [["La", "4e", 0, 0, 0.3992], ["Mg", "2a", 0, 0, 0], ["N", "4c", 0, 0.5, 0], ["Cl", "4e", 0, 0, 0.1864]], "relaxed_in": "r²SCAN", "starting_structure": "a calculated one from the Alexandria database"}, "ground_state": {"method": "r²SCAN", "program": "dft", "energy_above_hull_meV_per_atom": 45, "magnetic_order": "none"}, "notes_on_the_results": {"notes": ["Holes, whose edge lies at the zone-boundary point k = (0.5, 0.5, 0.5): 0.67 mₑ in the ab plane and over 100000 along c, with a harmonic mean of 1.00. Their density-of-states mass, with all bands and valleys, is 2.38 mₑ. At the edge's own wavevector, the next band lies 0.97 eV lower. Among the states within 0.1 eV of the edge, that vertical distance falls to about 0.95 eV.", "The remaining notes are on the crystal's structure and ground state.", "At its size, the gap in r²SCAN is typically 20 to 40% too narrow, by our tests, and can be under half the real one."]}, "run_times": {"this_property": ["r²SCAN single point with band energies, 4 runs (7 atoms, 243 k-points): from 9 s (bands at 1 k-point) to 15 s (bands at 177 k-points) on 4 vCPUs (Intel Xeon), summing to 50 s.", "r²SCAN single point with band energies, 3 runs (7 atoms, 243 k-points): from 8 s to 13 s (both of those: bands at 320 k-points) on 16 vCPUs (Intel Xeon), summing to 31 s.", "BoltzTraP2, band interpolation and Boltzmann transport (7 atoms, 3 bands, 621 irreducible k-points): 19 s on 4 vCPUs (Intel Xeon).", "Together these used 13 vCPU-minutes."]}}